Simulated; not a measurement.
{"formula": "CrAu3", "space_group": "P6_3/mmc", "property": "altermagnetism and spin splitting", "method": {"name": "r²SCAN", "program": "dft", "known_error": "Its classing of a given order agreed with a second analysis for all 137 antiferromagnets in our tests, so it is as sure as the calculated order and structure."}, "notes": ["In the calculated order, spins are opposed in half of the Cr–Cr pairs at 4.09 Å and in all at 4.75 Å. The real crystal's pattern can be another.", "The values leave out spin–orbit coupling.", "The remaining notes are on the crystal's structure and ground state.", "r²SCAN puts the magnetic metals Cr, Fe and Co too low in energy beside many of their compounds, so one that has been made can seem unstable, most of all where that element is among its competing phases.", "r²SCAN can give a metal moments that are too large, or that the real one lacks, and can choose the wrong order."], "caution": "The crystal's structure or ground state is in some doubt; see the notes after the results.", "values": {"is_altermagnet": false, "largest_spin_moment_within_a_sphere_μB": 3.86}, "structure": {"cell": {"a": 5.758, "c": 4.755}, "sites": [["Cr", "2c", "1/3", "2/3", 0.25], ["Au", "6h", 0.8314, 0.6628, 0.25]], "relaxed_in": "r²SCAN", "starting_structure": "a calculated one from the Alexandria database"}, "ground_state": {"method": "r²SCAN", "program": "dft", "energy_above_hull_meV_per_atom": 15, "magnetic_order": "antiferromagnetic"}, "notes_on_the_results": {"notes": ["It isn't an altermagnet, since a translation takes one spin's atoms to the other's, which makes the two spins' bands the same at every k-point. None of the orders that were searched is one.", "The remaining notes are on the crystal's structure and ground state.", "Another structure of this formula, one from Alexandria in space group I4/mmm, lies 10 meV per atom below the crystal."]}}